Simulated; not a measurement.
{"formula": "Y2MgRh2", "space_group": "C2/c", "property": "optical response and colour of a metal", "method": {"name": "r²SCAN", "program": "dft", "known_error": "In our tests on 21 metals, its reflectance near 633 nm missed the measured one by 4 percentage points in the median, but by 19 to 28 in copper, TiN and AuAl₂, and in an earlier test by 38 in VN."}, "notes": ["The spectrum is that of independent particles, without local fields or spin–orbit coupling. The free electrons' damping isn't calculated, but taken as 0.1 eV. The transitions between bands are smeared by 0.1 eV, and their lifetimes, which would smooth peaks and dips, are left out.", "A reflectance is a flat surface's at normal incidence, and the colour is that of its mirror reflection in daylight. They and ε are means over polarisations. The film is free-standing and has that mean ε, and the sunlight is AM1.5G. The sphere is far smaller than the wavelength, and a value for a range is a mean over photon energy. The dip is the lowest clear local minimum from 390 to 750 nm, and its place is only rough.", "The lowest plasmon is taken as the first energy at which ε₁ rises through zero with an ε₂ under 2, or under 5 if that zero is sharp. The strongest peak of energy loss can lie far higher. Over 8 eV ε₁ often grazes zero, so the plasmon can be many eV wide, and another zero could have counted. Its energy hasn't been tested against measurement."], "structure": {"cell": {"a": 10.31, "b": 5.43, "c": 7.888, "beta": 107.73}, "sites": [["Y", "8f", 0.1473, 0.1492, 0.1494], ["Mg", "4e", 0, 0.6361, 0.25], ["Rh", "8f", 0.1364, 0.3487, 0.5133]], "relaxed_in": "r²SCAN", "starting_structure": "a calculated one from the Alexandria database"}, "values": {"unscreened_plasma_energy_of_free_electrons_eV": 2.87, "least_unscreened_plasma_energy_over_polarisations_eV": 2.72, "polarisation_of_plasmon_and_onset": "in the direction in which the crystal conducts best", "lowest_plasmon_eV": 12.11, "interband_onset_eV": null, "reflectance_percent": {"450 nm": 52, "550 nm": 49, "633 nm": 51, "650 nm": 51}, "permittivity_at_633_nm": {"ε1": 1.9, "ε2": 18}, "dip_in_reflectance": {"wavelength_nm": 560, "reflectance_percent": 49}, "interband_ε2": {"0.5 eV": 54, "0.75 eV": 42, "1 eV": 31, "1.25 eV": 25, "1.5 eV": 22, "2 eV": 18, "3 eV": 16, "5 eV": 6.4}, "colour_CIELAB": {"L*": 76, "a*": 1, "b*": -2, "C*": 2}, "sunlight_absorbed_by_an_opaque_piece_percent": 45, "daylight_through_a_10_nm_film_percent": 26, "width_of_hyperbolic_range_eV": 0.0, "absorption_of_a_small_sphere_in_water_um2_per_um3": {"400 to 700 nm": 15, "700 to 1350 nm": 5.9}, "mean_interband_ε2_from_800_to_2500_nm": 33}, "ground_state": {"method": "r²SCAN", "program": "dft", "energy_above_hull_meV_per_atom": 33, "magnetic_order": "none"}, "notes_on_the_results": {"notes": ["The free electrons' plasma energy is 2.87 eV (3.0 at 9° from c, 2.8 along b and 2.7 nearly perpendicular to the bc plane). The plasmon is given for light polarised in the direction in which the crystal conducts best. That polarisation's ε₁ first rises through zero at 1.68 eV, but with an ε₂ of 17 that is too damped to count as a plasmon. The lowest zero that is sharp, or has little loss, is the plasmon at 12.11 eV.", "For light polarised in the direction in which the crystal conducts best, the ε₂ of the transitions between bands is already over 1 at 0.3 eV, the lowest energy that is looked at, so no onset is given. A clear window, in which it stays under 1 just above the plasmon, is looked for only where the plasmon lies under 5 eV.", "At 633 nm, by axis, ε is −2.1 + 18i at 30° from a, 2.8 + 18i along b and 4.9 + 18i at 48° from c. Depending on the polarisation, the reflectance runs from 49 to 54%, a contrast of 5 points.", "The absorption of a small sphere of it in water has no strong, clear peak between 0.5 and 5 eV, but rises to 79 μm² per μm³ by 5 eV. The sphere's plasmon needs ε₁ near −3.5 and a small ε₂.", "From 0.36 eV to 3.11 eV, ε₁ is negative for one polarisation and positive for another. But to count as hyperbolic it has to be larger in size than ε₂ in both, and no such range is 0.05 eV wide. Within that stretch it comes nearest at 1.21 eV, where ε is −5.6 + 26i at 7° from c and 5.4 + 25i nearly perpendicular to the bc plane.", "The remaining notes are on the crystal's structure and ground state.", "Another structure of this formula, one from Alexandria in space group Immm, lies 32 meV per atom below the crystal."]}, "run_times": {"this_property": ["r²SCAN single point with independent-particle optics (10 atoms, 300 k-points, 150-point k-mesh for the optics, 168 bands, k·p interpolation between the k-points): 60 s on 16 vCPUs (Intel Xeon)."]}}